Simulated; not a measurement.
{"material": "amorphous BeO on GaN", "family": "amorphous insulators on GaN and silicon carbide", "design": {"channel": "GaN", "host": "Be", "guest": null, "share": 0.4, "nitrogen": 0}, "what": "one periodic stack of amorphous BeO and GaN(0001), with two interfaces", "formula": "Be80Ga120H18N120O89", "method": "Quenched from the melt with the learned potential PET-MAD, and partly relaxed in r²SCAN with the channel's inner planes held. The barriers use this stack's line-up, HSE06 edges for the channel, and dielectric-dependent PBE0 edges for the vibrating glass. The channel is two mirrored halves, whose backs are capped with hydrogen and face each other across a gap.", "check_against_measurements": {"summary": "Barriers for holes were compared with 18 photoemission values from three groups, mostly of simple oxides on GaN. A change of insulator within one group's values was 0.63 eV off, against 1.03 eV for predicting no change, but among the metal oxides alone it was hardly better than predicting no change. Barriers for electrons failed the same check (1.6 eV off, no better than no change), and oxynitrides, the interface's own dipole and the other properties are unchecked.", "properties": {"barrier for holes": {"bar": "missed, with an error in a change of 0.63 eV, where 0.5 was allowed and predicting no change gives 1.03", "least_change_taken_as_resolved": "0.65 eV"}}, "failed": {"barrier for electrons": "an error in a change of 1.63 eV, against a bar of 0.50 and 1.60 for predicting no change"}}, "known_limit": "Against 12 measured cases on GaN and SiC, ten of this method's conduction edges were within about 0.8 eV, as often high as low. MgO's was about 3 eV too low, and that of an oxide of Al and Ti 1.5 eV too high. So a change in the barrier for electrons between insulators was no better than predicting none.", "caveats": ["By our own rule, a cell is partly crystallised if its cations' strongest Bragg peak is over half a perfect crystal's. Glassy ones have 0.15 to 0.4 of it, and some lie between.", "The hybrid's gaps of these glasses can miss those of real films by about 2 eV either way. Silica's is 9.9 eV against a measured 8.9 (Afanas'ev and Stesmans, 2000), and MgO's barriers on GaN are 2.3 eV for holes and 0.1 for electrons, against a measured 1.2 and 2.8 (Supardan and colleagues, 2019)."], "quench_ps": 14.4, "partly_crystallised": false, "strongest_bragg_peak_of_the_cations": 0.136, "barriers_ev": {"electrons": 3.579, "holes": 1.601}, "r2scan_gap_at_one_k_point_ev": 1.945, "largest_force_left_ev_angstrom": 0.134, "structure_from_learned_potential": {"lattice_angstrom": [[9.567, 5.524, 0.0], [-9.567, 5.524, 0.0], [0.0, 0.0, 44.352]], "sites_fractional": [["Ga", 0.0021, 0.5031, 0.6321], ["Ga", 0.1677, 0.8335, 0.6324], ["Ga", 0.999, 0.9978, 0.6324], ["Ga", 0.1741, 0.3305, 0.6326], ["Ga", 0.3271, 0.6617, 0.6349], ["Ga", 0.344, 0.1632, 0.6346], ["Ga", 0.5032, 0.5019, 0.6291], ["Ga", 0.6683, 0.8346, 0.6317], ["Ga", 0.5062, 0.9994, 0.6309], ["Ga", 0.6734, 0.342, 0.6324], ["Ga", 0.8309, 0.6703, 0.6343], ["Ga", 0.8385, 0.1706, 0.632], ["N", 0.1683, 0.6676, 0.618], ["N", 0.3384, 0.9977, 0.6175], ["N", 0.1729, 0.1619, 0.6194], ["N", 0.3339, 0.5011, 0.618], ["N", 0.4963, 0.8272, 0.6189], ["N", 0.5025, 0.3314, 0.6179], ["N", 0.6685, 0.6697, 0.6167], ["N", 0.8345, 0.0035, 0.6173], ["N", 0.6711, 0.1727, 0.6184], ["N", 0.837, 0.5067, 0.6179], ["N", 0.9994, 0.8311, 0.6183], ["N", 0.0076, 0.336, 0.619], ["Ga", 0.1674, 0.6671, 0.5742], ["Ga", 0.3337, 0.9999, 0.574], ["Ga", 0.1678, 0.1655, 0.5748], ["Ga", 0.3329, 0.5007, 0.574], ["Ga", 0.4988, 0.8315, 0.5744], ["Ga", 0.4999, 0.3319, 0.5739], ["Ga", 0.6678, 0.6676, 0.5735], ["Ga", 0.8337, 0.0005, 0.5738], ["Ga", 0.6675, 0.1679, 0.5741], ["Ga", 0.8338, 0.5016, 0.5741], ["Ga", 0.9995, 0.8323, 0.5744], ["Ga", 0.0013, 0.334, 0.5744], ["N", 0.0, 0.5, 0.5596], ["N", 0.1667, 0.8333, 0.5596], ["N", 0.0, 0.0, 0.5596], ["N", 0.1667, 0.3333, 0.5596], ["N", 0.3333, 0.6667, 0.5596], ["N", 0.3333, 0.1667, 0.5596], ["N", 0.5, 0.5, 0.5596], ["N", 0.6667, 0.8333, 0.5596], ["N", 0.5, 0.0, 0.5596], ["N", 0.6667, 0.3333, 0.5596], ["N", 0.8333, 0.6667, 0.5596], ["N", 0.8333, 0.1667, 0.5596], ["Ga", 0.0, 0.5, 0.5155], ["Ga", 0.1667, 0.8333, 0.5155], ["Ga", 0.0, 0.0, 0.5155], ["Ga", 0.1667, 0.3333, 0.5155], ["Ga", 0.3333, 0.6667, 0.5155], ["Ga", 0.3333, 0.1667, 0.5155], ["Ga", 0.5, 0.5, 0.5155], ["Ga", 0.6667, 0.8333, 0.5155], ["Ga", 0.5, 0.0, 0.5155], ["Ga", 0.6667, 0.3333, 0.5155], ["Ga", 0.8333, 0.6667, 0.5155], ["Ga", 0.8333, 0.1667, 0.5155], ["N", 0.1667, 0.6667, 0.5011], ["N", 0.3333, 1.0, 0.5011], ["N", 0.1667, 0.1667, 0.5011], ["N", 0.3333, 0.5, 0.5011], ["N", 0.5, 0.8333, 0.5011], ["N", 0.5, 0.3333, 0.5011], ["N", 0.6667, 0.6667, 0.5011], ["N", 0.8333, 1.0, 0.5011], ["N", 0.6667, 0.1667, 0.5011], ["N", 0.8333, 0.5, 0.5011], ["N", 0.0, 0.8333, 0.5011], ["N", 1.0, 0.3333, 0.5011], ["Ga", 0.1667, 0.6667, 0.4569], ["Ga", 0.3333, 1.0, 0.4569], ["Ga", 0.1667, 0.1667, 0.4569], ["Ga", 0.3333, 0.5, 0.4569], ["Ga", 0.5, 0.8333, 0.4569], ["Ga", 0.5, 0.3333, 0.4569], ["Ga", 0.6667, 0.6667, 0.4569], ["Ga", 0.8333, 1.0, 0.4569], ["Ga", 0.6667, 0.1667, 0.4569], ["Ga", 0.8333, 0.5, 0.4569], ["Ga", 0.0, 0.8333, 0.4569], ["Ga", 1.0, 0.3333, 0.4569], ["N", 0.0, 0.5, 0.4425], ["N", 0.1667, 0.8333, 0.4425], ["N", 0.0, 0.0, 0.4425], ["N", 0.1667, 0.3333, 0.4425], ["N", 0.3333, 0.6667, 0.4425], ["N", 0.3333, 0.1667, 0.4425], ["N", 0.5, 0.5, 0.4425], ["N", 0.6667, 0.8333, 0.4425], ["N", 0.5, 0.0, 0.4425], ["N", 0.6667, 0.3333, 0.4425], ["N", 0.8333, 0.6667, 0.4425], ["N", 0.8333, 0.1667, 0.4425], ["Ga", 0.0, 0.5, 0.3984], ["Ga", 0.1667, 0.8333, 0.3984], ["Ga", 0.0, 0.0, 0.3984], ["Ga", 0.1667, 0.3333, 0.3984], ["Ga", 0.3333, 0.6667, 0.3984], ["Ga", 0.3333, 0.1667, 0.3984], ["Ga", 0.5, 0.5, 0.3984], ["Ga", 0.6667, 0.8333, 0.3984], ["Ga", 0.5, 0.0, 0.3984], ["Ga", 0.6667, 0.3333, 0.3984], ["Ga", 0.8333, 0.6667, 0.3984], ["Ga", 0.8333, 0.1667, 0.3984], ["N", 0.1667, 0.6667, 0.3839], ["N", 0.3333, 1.0, 0.3839], ["N", 0.1667, 0.1667, 0.3839], ["N", 0.3333, 0.5, 0.3839], ["N", 0.5, 0.8333, 0.3839], ["N", 0.5, 0.3333, 0.3839], ["N", 0.6667, 0.6667, 0.3839], ["N", 0.8333, 1.0, 0.3839], ["N", 0.6667, 0.1667, 0.3839], ["N", 0.8333, 0.5, 0.3839], ["N", 0.0, 0.8333, 0.3839], ["N", 1.0, 0.3333, 0.3839], ["H", 0.3333, 1.0, 0.3609], ["H", 0.1667, 0.1667, 0.3609], ["H", 0.3333, 0.5, 0.3609], ["H", 0.5, 0.8333, 0.3609], ["H", 0.6667, 0.6667, 0.3609], ["H", 0.6667, 0.1667, 0.3609], ["H", 0.8333, 0.5, 0.3609], ["H", 0.0, 0.8333, 0.3609], ["H", 1.0, 0.3333, 0.3609], ["Ga", 0.0021, 0.5016, 0.9981], ["Ga", 0.1632, 0.8374, 0.9986], ["Ga", 0.9913, 0.9984, 0.0023], ["Ga", 0.1603, 0.333, 0.001], ["Ga", 0.3263, 0.6691, 0.9987], ["Ga", 0.3251, 0.1686, 0.9991], ["Ga", 0.5058, 0.502, 0.9993], ["Ga", 0.6647, 0.8324, 0.0004], ["Ga", 0.4947, 0.9995, 0.002], ["Ga", 0.6573, 0.326, 1.0], ["Ga", 0.8282, 0.6644, 0.0079], ["Ga", 0.8268, 0.1595, 0.0002], ["N", 0.1616, 0.6706, 0.0145], ["N", 0.3278, 0.0033, 0.0143], ["N", 0.1598, 0.165, 0.0152], ["N", 0.3349, 0.5029, 0.0119], ["N", 0.4971, 0.8316, 0.014], ["N", 0.4947, 0.3322, 0.0144], ["N", 0.6633, 0.6669, 0.0166], ["N", 0.8267, 0.9964, 0.0166], ["N", 0.6634, 0.166, 0.015], ["N", 0.829, 0.4954, 0.0124], ["N", 0.9954, 0.8316, 0.0155], ["N", 0.9918, 0.3315, 0.0145], ["Ga", 0.1662, 0.6675, 0.0582], ["Ga", 0.3324, 0.0007, 0.0583], ["Ga", 0.1665, 0.1666, 0.0588], ["Ga", 0.3339, 0.5009, 0.0576], ["Ga", 0.4996, 0.8327, 0.0583], ["Ga", 0.499, 0.333, 0.0584], ["Ga", 0.6648, 0.6669, 0.0601], ["Ga", 0.8324, 0.9997, 0.0594], ["Ga", 0.6668, 0.1665, 0.0588], ["Ga", 0.8336, 0.4973, 0.0587], ["Ga", 0.0016, 0.8347, 0.0596], ["Ga", 0.9987, 0.3326, 0.0583], ["N", 0.0, 0.5, 0.073], ["N", 0.1667, 0.8333, 0.073], ["N", 0.0, 0.0, 0.073], ["N", 0.1667, 0.3333, 0.073], ["N", 0.3333, 0.6667, 0.073], ["N", 0.3333, 0.1667, 0.073], ["N", 0.5, 0.5, 0.073], ["N", 0.6667, 0.8333, 0.073], ["N", 0.5, 0.0, 0.073], ["N", 0.6667, 0.3333, 0.073], ["N", 0.8333, 0.6667, 0.073], ["N", 0.8333, 0.1667, 0.073], ["Ga", 0.0, 0.5, 0.1171], ["Ga", 0.1667, 0.8333, 0.1171], ["Ga", 0.0, 0.0, 0.1171], ["Ga", 0.1667, 0.3333, 0.1171], ["Ga", 0.3333, 0.6667, 0.1171], ["Ga", 0.3333, 0.1667, 0.1171], ["Ga", 0.5, 0.5, 0.1171], ["Ga", 0.6667, 0.8333, 0.1171], ["Ga", 0.5, 0.0, 0.1171], ["Ga", 0.6667, 0.3333, 0.1171], ["Ga", 0.8333, 0.6667, 0.1171], ["Ga", 0.8333, 0.1667, 0.1171], ["N", 0.1667, 0.6667, 0.1315], ["N", 0.3333, 1.0, 0.1315], ["N", 0.1667, 0.1667, 0.1315], ["N", 0.3333, 0.5, 0.1315], ["N", 0.5, 0.8333, 0.1315], ["N", 0.5, 0.3333, 0.1315], ["N", 0.6667, 0.6667, 0.1315], ["N", 0.8333, 1.0, 0.1315], ["N", 0.6667, 0.1667, 0.1315], ["N", 0.8333, 0.5, 0.1315], ["N", 0.0, 0.8333, 0.1315], ["N", 1.0, 0.3333, 0.1315], ["Ga", 0.1667, 0.6667, 0.1757], ["Ga", 0.3333, 1.0, 0.1757], ["Ga", 0.1667, 0.1667, 0.1757], ["Ga", 0.3333, 0.5, 0.1757], ["Ga", 0.5, 0.8333, 0.1757], ["Ga", 0.5, 0.3333, 0.1757], ["Ga", 0.6667, 0.6667, 0.1757], ["Ga", 0.8333, 1.0, 0.1757], ["Ga", 0.6667, 0.1667, 0.1757], ["Ga", 0.8333, 0.5, 0.1757], ["Ga", 0.0, 0.8333, 0.1757], ["Ga", 1.0, 0.3333, 0.1757], ["N", 0.0, 0.5, 0.1901], ["N", 0.1667, 0.8333, 0.1901], ["N", 0.0, 0.0, 0.1901], ["N", 0.1667, 0.3333, 0.1901], ["N", 0.3333, 0.6667, 0.1901], ["N", 0.3333, 0.1667, 0.1901], ["N", 0.5, 0.5, 0.1901], ["N", 0.6667, 0.8333, 0.1901], ["N", 0.5, 0.0, 0.1901], ["N", 0.6667, 0.3333, 0.1901], ["N", 0.8333, 0.6667, 0.1901], ["N", 0.8333, 0.1667, 0.1901], ["Ga", 0.0, 0.5, 0.2342], ["Ga", 0.1667, 0.8333, 0.2342], ["Ga", 0.0, 0.0, 0.2342], ["Ga", 0.1667, 0.3333, 0.2342], ["Ga", 0.3333, 0.6667, 0.2342], ["Ga", 0.3333, 0.1667, 0.2342], ["Ga", 0.5, 0.5, 0.2342], ["Ga", 0.6667, 0.8333, 0.2342], ["Ga", 0.5, 0.0, 0.2342], ["Ga", 0.6667, 0.3333, 0.2342], ["Ga", 0.8333, 0.6667, 0.2342], ["Ga", 0.8333, 0.1667, 0.2342], ["N", 0.1667, 0.6667, 0.2487], ["N", 0.3333, 1.0, 0.2487], ["N", 0.1667, 0.1667, 0.2487], ["N", 0.3333, 0.5, 0.2487], ["N", 0.5, 0.8333, 0.2487], ["N", 0.5, 0.3333, 0.2487], ["N", 0.6667, 0.6667, 0.2487], ["N", 0.8333, 1.0, 0.2487], ["N", 0.6667, 0.1667, 0.2487], ["N", 0.8333, 0.5, 0.2487], ["N", 0.0, 0.8333, 0.2487], ["N", 1.0, 0.3333, 0.2487], ["H", 0.3333, 1.0, 0.2717], ["H", 0.1667, 0.1667, 0.2717], ["H", 0.3333, 0.5, 0.2717], ["H", 0.5, 0.8333, 0.2717], ["H", 0.6667, 0.6667, 0.2717], ["H", 0.6667, 0.1667, 0.2717], ["H", 0.8333, 0.5, 0.2717], ["H", 0.0, 0.8333, 0.2717], ["H", 1.0, 0.3333, 0.2717], ["O", 0.9449, 0.6527, 0.8768], ["O", 0.9545, 0.9634, 0.6719], ["Be", 0.4939, 0.4825, 0.8984], ["O", 0.4859, 0.5466, 0.7699], ["O", 0.6036, 0.4414, 0.7187], ["Be", 0.8073, 0.5248, 0.803], ["Be", 0.3589, 0.0811, 0.8734], ["Be", 0.622, 0.6777, 0.7633], ["O", 0.3865, 0.716, 0.8444], ["Be", 0.4979, 0.8243, 0.7489], ["Be", 0.6444, 0.5287, 0.6868], ["Be", 0.2496, 0.8037, 0.6976], ["O", 0.485, 0.3475, 0.9148], ["O", 0.2704, 0.4533, 0.8651], ["O", 0.1332, 0.3168, 0.9604], ["O", 0.7736, 0.2427, 0.766], ["O", 0.0291, 0.836, 0.821], ["Be", 0.5836, 0.3596, 0.8782], ["Be", 0.1861, 0.8811, 0.924], ["O", 0.6005, 0.5296, 0.9613], ["Be", 0.7931, 0.1388, 0.9279], ["Be", 0.6053, 0.538, 0.8345], ["Be", 0.124, 0.5487, 0.6948], ["Be", 0.6982, 0.6979, 0.8814], ["O", 0.6231, 0.8043, 0.878], ["O", 0.6362, 0.1252, 0.914], ["O", 0.8376, 0.8801, 0.8046], ["O", 0.9183, 0.4771, 0.8084], ["Be", 0.6781, 0.6786, 0.944], ["Be", 0.7706, 0.9469, 0.7402], ["O", 0.1599, 0.7155, 0.7942], ["Be", 0.6616, 0.2792, 0.7799], ["O", 0.126, 0.16, 0.9146], ["Be", 0.763, 0.7593, 0.8269], ["O", 0.285, 0.6365, 0.6771], ["Be", 0.5789, 0.1399, 0.9451], ["Be", 0.6659, 0.1198, 0.7404], ["Be", 0.7335, 0.523, 0.7414], ["O", 0.3066, 0.0528, 0.9124], ["O", 0.0968, 0.4164, 0.7138], ["O", 0.6006, 0.6785, 0.8277], ["Be", 0.4103, 0.4414, 0.744], ["O", 0.7818, 0.0904, 0.9617], ["O", 0.8557, 0.8884, 0.721], ["Be", 0.505, 0.981, 0.8979], ["O", 0.3528, 0.9526, 0.7118], ["O", 0.6772, 0.8424, 0.673], ["O", 0.7258, 0.0406, 0.7167], ["O", 0.1529, 0.6817, 0.7199], ["O", 0.2062, 0.0699, 0.8644], ["Be", 0.1616, 0.3026, 0.8563], ["O", 0.1569, 0.4887, 0.9132], ["O", 0.5315, 0.998, 0.7571], ["O", 0.4788, 0.9978, 0.9606], ["Be", 0.1115, 0.7164, 0.8809], ["O", 0.688, 0.8105, 0.9595], ["O", 0.3809, 0.1336, 0.6746], ["O", 0.9725, 0.4337, 0.8656], ["Be", 0.9152, 0.7251, 0.8454], ["Be", 0.8621, 0.4958, 0.6886], ["O", 0.476, 0.2305, 0.8606], ["O", 0.1388, 0.8767, 0.9595], ["Be", 0.9028, 0.7643, 0.895], ["Be", 0.4676, 0.07, 0.6911], ["Be", 0.0817, 0.5546, 0.7972], ["O", 0.017, 0.2303, 0.8724], ["O", 0.3971, 0.9223, 0.8105], ["Be", 0.8749, 0.7839, 0.7411], ["O", 0.8376, 0.793, 0.8631], ["O", 0.1627, 0.2409, 0.826], ["O", 0.8359, 0.1901, 0.6737], ["Be", 0.2878, 0.5099, 0.8974], ["O", 0.2981, 0.0151, 0.7644], ["O", 0.1825, 0.8526, 0.6732], ["Be", 0.1896, 0.6592, 0.7536], ["O", 0.7268, 0.3611, 0.8817], ["Be", 0.0846, 0.3962, 0.7479], ["Be", 0.0095, 0.6755, 0.7283], ["O", 0.4805, 0.8509, 0.9153], ["Be", 0.1757, 0.2187, 0.9459], ["Be", 0.1176, 0.3018, 0.7006], ["Be", 0.0162, 0.0149, 0.7045], ["O", 0.3117, 0.7069, 0.9589], ["O", 0.4856, 0.7876, 0.7142], ["O", 0.1734, 0.7402, 0.9134], ["O", 0.4408, 0.5815, 0.9095], ["O", 0.8598, 0.06, 0.7663], ["O", 0.3052, 0.2085, 0.9589], ["Be", 0.2668, 0.1507, 0.7764], ["Be", 0.0327, 0.913, 0.9451], ["O", 0.1452, 0.479, 0.8179], ["Be", 0.7332, 0.9682, 0.8839], ["O", 0.7458, 0.6622, 0.7535], ["Be", 0.8753, 0.1262, 0.7002], ["Be", 0.1704, 0.6247, 0.9359], ["O", 0.5512, 0.0051, 0.6728], ["O", 0.5038, 0.4892, 0.6701], ["Be", 0.7029, 0.2081, 0.8831], ["Be", 0.5353, 0.742, 0.8464], ["O", 0.7818, 0.6117, 0.8252], ["Be", 0.0214, 0.1362, 0.7599], ["Be", 0.3553, 0.8493, 0.8477], ["Be", 0.4728, 0.2479, 0.8252], ["O", 0.0899, 0.0432, 0.7732], ["O", 0.9244, 0.2451, 0.818], ["O", 0.6416, 0.8297, 0.761], ["Be", 0.3621, 0.1957, 0.9272], ["O", 0.6132, 0.287, 0.9586], ["Be", 0.3947, 0.9887, 0.7447], ["Be", 0.8103, 0.8304, 0.6849], ["Be", 0.7444, 0.931, 0.7887], ["O", 0.4257, 0.977, 0.8704], ["O", 0.2146, 0.3265, 0.6733], ["O", 0.7476, 0.1039, 0.8674], ["O", 0.7077, 0.3968, 0.6738], ["O", 0.5975, 0.5204, 0.8721], ["Be", 0.3735, 0.0474, 0.7972], ["O", 0.741, 0.4401, 0.773], ["O", 0.0509, 0.5041, 0.7628], ["Be", 0.881, 0.4165, 0.7712], ["Be", 0.8162, 0.1496, 0.79], ["Be", 0.2719, 0.558, 0.8407], ["Be", 0.0592, 0.3878, 0.9417], ["Be", 0.1376, 0.9588, 0.7476], ["O", 0.0419, 0.8896, 0.9106], ["Be", 0.507, 0.7406, 0.9029], ["Be", 0.5553, 0.0244, 0.7967], ["O", 0.7577, 0.6969, 0.9147], ["Be", 0.2459, 0.0014, 0.6924], ["Be", 0.9778, 0.4058, 0.831], ["O", 0.3138, 0.1353, 0.8112], ["Be", 0.8138, 0.965, 0.9482], ["O", 0.6854, 0.0181, 0.8051], ["O", 0.6125, 0.1871, 0.7117], ["O", 0.96, 0.9795, 0.9612], ["Be", 0.6889, 0.1272, 0.689], ["Be", 0.9856, 0.1577, 0.9051], ["O", 0.1899, 0.7702, 0.8516], ["Be", 0.363, 0.4263, 0.686], ["O", 0.9357, 0.2743, 0.92], ["Be", 0.1514, 0.0464, 0.8967], ["Be", 0.8872, 0.18, 0.8501], ["Be", 0.6201, 0.3273, 0.7033], ["O", 0.9968, 0.5215, 0.6732], ["Be", 0.454, 0.4136, 0.787], ["Be", 0.5761, 0.3946, 0.9442], ["O", 0.8698, 0.5442, 0.7214], ["Be", 0.3872, 0.6392, 0.704], ["O", 0.3583, 0.3, 0.7631], ["O", 0.0397, 0.5071, 0.9581], ["Be", 0.592, 0.8915, 0.692], ["O", 0.0187, 0.7968, 0.7463], ["Be", 0.3191, 0.7861, 0.7922], ["Be", 0.0959, 0.3091, 0.8049], ["Be", 0.4204, 0.8488, 0.9458], ["O", 0.3465, 0.7306, 0.7635], ["O", 0.1528, 0.0219, 0.7149], ["O", 0.828, 0.0172, 0.9127], ["O", 0.5466, 0.174, 0.7998], ["Be", 0.213, 0.1375, 0.8344], ["O", 0.7853, 0.6713, 0.6756], ["O", 0.3698, 0.4977, 0.7159], ["Be", 0.0213, 0.3724, 0.8914], ["O", 0.5193, 0.4015, 0.816], ["Be", 0.9895, 0.92, 0.7987], ["Be", 0.8721, 0.4863, 0.8749], ["O", 0.0136, 0.1562, 0.7146], ["O", 0.0925, 0.2939, 0.7696], ["Be", 0.1325, 0.7865, 0.8215]]}, "structure_after_r2scan": {"lattice_angstrom": [[9.567, 5.524, 0.0], [-9.567, 5.524, 0.0], [0.0, 0.0, 44.352]], "sites_fractional": [["Ga", 0.0034, 0.5023, 0.6319], ["Ga", 0.1692, 0.8326, 0.6324], ["Ga", 0.0006, 0.9969, 0.6323], ["Ga", 0.1759, 0.3296, 0.6326], ["Ga", 0.3281, 0.6607, 0.6348], ["Ga", 0.3453, 0.1617, 0.6346], ["Ga", 0.5047, 0.5009, 0.6292], ["Ga", 0.6697, 0.8335, 0.6318], ["Ga", 0.5075, 0.9983, 0.6311], ["Ga", 0.6745, 0.3407, 0.6322], ["Ga", 0.8328, 0.6697, 0.6341], ["Ga", 0.84, 0.1695, 0.632], ["N", 0.1695, 0.6669, 0.618], ["N", 0.3398, 0.9965, 0.6175], ["N", 0.1744, 0.1611, 0.6194], ["N", 0.3354, 0.5004, 0.618], ["N", 0.498, 0.8266, 0.619], ["N", 0.5038, 0.3305, 0.6179], ["N", 0.67, 0.6689, 0.6167], ["N", 0.8356, 0.0025, 0.6173], ["N", 0.6725, 0.1713, 0.6185], ["N", 0.8381, 0.5056, 0.6178], ["N", 0.0013, 0.8306, 0.6183], ["N", 0.0091, 0.3352, 0.6191], ["Ga", 0.1675, 0.6672, 0.5744], ["Ga", 0.3338, 0.9998, 0.5742], ["Ga", 0.1679, 0.1655, 0.5749], ["Ga", 0.333, 0.5008, 0.5742], ["Ga", 0.4989, 0.8315, 0.5746], ["Ga", 0.5, 0.3318, 0.5741], ["Ga", 0.668, 0.6676, 0.5736], ["Ga", 0.8337, 0.0005, 0.5739], ["Ga", 0.6675, 0.1679, 0.5742], ["Ga", 0.8339, 0.5017, 0.5742], ["Ga", 0.9996, 0.8322, 0.5745], ["Ga", 0.0015, 0.3339, 0.5746], ["N", 0.0, 0.5, 0.5596], ["N", 0.1667, 0.8333, 0.5596], ["N", 0.0, 0.0, 0.5596], ["N", 0.1667, 0.3333, 0.5596], ["N", 0.3333, 0.6667, 0.5596], ["N", 0.3333, 0.1667, 0.5596], ["N", 0.5, 0.5, 0.5596], ["N", 0.6667, 0.8333, 0.5596], ["N", 0.5, 0.0, 0.5596], ["N", 0.6667, 0.3333, 0.5596], ["N", 0.8333, 0.6667, 0.5596], ["N", 0.8333, 0.1667, 0.5596], ["Ga", 0.0, 0.5, 0.5155], ["Ga", 0.1667, 0.8333, 0.5155], ["Ga", 0.0, 0.0, 0.5155], ["Ga", 0.1667, 0.3333, 0.5155], ["Ga", 0.3333, 0.6667, 0.5155], ["Ga", 0.3333, 0.1667, 0.5155], ["Ga", 0.5, 0.5, 0.5155], ["Ga", 0.6667, 0.8333, 0.5155], ["Ga", 0.5, 0.0, 0.5155], ["Ga", 0.6667, 0.3333, 0.5155], ["Ga", 0.8333, 0.6667, 0.5155], ["Ga", 0.8333, 0.1667, 0.5155], ["N", 0.1667, 0.6667, 0.5011], ["N", 0.3333, 1.0, 0.5011], ["N", 0.1667, 0.1667, 0.5011], ["N", 0.3333, 0.5, 0.5011], ["N", 0.5, 0.8333, 0.5011], ["N", 0.5, 0.3333, 0.5011], ["N", 0.6667, 0.6667, 0.5011], ["N", 0.8333, 1.0, 0.5011], ["N", 0.6667, 0.1667, 0.5011], ["N", 0.8333, 0.5, 0.5011], ["N", 0.0, 0.8333, 0.5011], ["N", 1.0, 0.3333, 0.5011], ["Ga", 0.1667, 0.6667, 0.4569], ["Ga", 0.3333, 1.0, 0.4569], ["Ga", 0.1667, 0.1667, 0.4569], ["Ga", 0.3333, 0.5, 0.4569], ["Ga", 0.5, 0.8333, 0.4569], ["Ga", 0.5, 0.3333, 0.4569], ["Ga", 0.6667, 0.6667, 0.4569], ["Ga", 0.8333, 1.0, 0.4569], ["Ga", 0.6667, 0.1667, 0.4569], ["Ga", 0.8333, 0.5, 0.4569], ["Ga", 0.0, 0.8333, 0.4569], ["Ga", 1.0, 0.3333, 0.4569], ["N", 0.0, 0.5, 0.4425], ["N", 0.1667, 0.8333, 0.4425], ["N", 0.0, 0.0, 0.4425], ["N", 0.1667, 0.3333, 0.4425], ["N", 0.3333, 0.6667, 0.4425], ["N", 0.3333, 0.1667, 0.4425], ["N", 0.5, 0.5, 0.4425], ["N", 0.6667, 0.8333, 0.4425], ["N", 0.5, 0.0, 0.4425], ["N", 0.6667, 0.3333, 0.4425], ["N", 0.8333, 0.6667, 0.4425], ["N", 0.8333, 0.1667, 0.4425], ["Ga", 0.0, 0.5, 0.3984], ["Ga", 0.1667, 0.8333, 0.3984], ["Ga", 0.0, 0.0, 0.3984], ["Ga", 0.1667, 0.3333, 0.3984], ["Ga", 0.3333, 0.6667, 0.3984], ["Ga", 0.3333, 0.1667, 0.3984], ["Ga", 0.5, 0.5, 0.3984], ["Ga", 0.6667, 0.8333, 0.3984], ["Ga", 0.5, 0.0, 0.3984], ["Ga", 0.6667, 0.3333, 0.3984], ["Ga", 0.8333, 0.6667, 0.3984], ["Ga", 0.8333, 0.1667, 0.3984], ["N", 0.1667, 0.6667, 0.3839], ["N", 0.3333, 1.0, 0.3839], ["N", 0.1667, 0.1667, 0.3839], ["N", 0.3333, 0.5, 0.3839], ["N", 0.5, 0.8333, 0.3839], ["N", 0.5, 0.3333, 0.3839], ["N", 0.6667, 0.6667, 0.3839], ["N", 0.8333, 1.0, 0.3839], ["N", 0.6667, 0.1667, 0.3839], ["N", 0.8333, 0.5, 0.3839], ["N", 0.0, 0.8333, 0.3839], ["N", 1.0, 0.3333, 0.3839], ["H", 0.3333, 1.0, 0.3609], ["H", 0.1667, 0.1667, 0.3609], ["H", 0.3333, 0.5, 0.3609], ["H", 0.5, 0.8333, 0.3609], ["H", 0.6667, 0.6667, 0.3609], ["H", 0.6667, 0.1667, 0.3609], ["H", 0.8333, 0.5, 0.3609], ["H", 0.0, 0.8333, 0.3609], ["H", 1.0, 0.3333, 0.3609], ["Ga", 0.004, 0.5031, 0.9976], ["Ga", 0.1641, 0.8391, 0.9983], ["Ga", 0.992, 0.9994, 0.0018], ["Ga", 0.1615, 0.3346, 0.0005], ["Ga", 0.3273, 0.6704, 0.9982], ["Ga", 0.3267, 0.1705, 0.9987], ["Ga", 0.5073, 0.5037, 0.9986], ["Ga", 0.6654, 0.8336, 0.9998], ["Ga", 0.4953, 0.0007, 0.0014], ["Ga", 0.6586, 0.3275, 0.9995], ["Ga", 0.8287, 0.6656, 0.0069], ["Ga", 0.8276, 0.1607, 0.9998], ["N", 0.163, 0.6722, 0.0143], ["N", 0.3289, 0.0049, 0.0141], ["N", 0.1607, 0.1664, 0.0148], ["N", 0.3361, 0.5042, 0.0118], ["N", 0.4979, 0.8331, 0.0138], ["N", 0.4962, 0.3342, 0.0142], ["N", 0.6642, 0.6682, 0.0163], ["N", 0.8275, 0.9975, 0.0163], ["N", 0.6639, 0.1669, 0.0147], ["N", 0.8305, 0.497, 0.0122], ["N", 0.9958, 0.8326, 0.0152], ["N", 0.9931, 0.3327, 0.0142], ["Ga", 0.1663, 0.6677, 0.0579], ["Ga", 0.3323, 0.0009, 0.058], ["Ga", 0.1665, 0.1668, 0.0584], ["Ga", 0.3341, 0.5011, 0.0573], ["Ga", 0.4997, 0.8329, 0.058], ["Ga", 0.4989, 0.3331, 0.0581], ["Ga", 0.6647, 0.6671, 0.0597], ["Ga", 0.8324, 0.9998, 0.0591], ["Ga", 0.6668, 0.1664, 0.0584], ["Ga", 0.8335, 0.4974, 0.0583], ["Ga", 0.0016, 0.8348, 0.0592], ["Ga", 0.9985, 0.3327, 0.058], ["N", 0.0, 0.5, 0.073], ["N", 0.1667, 0.8333, 0.073], ["N", 0.0, 0.0, 0.073], ["N", 0.1667, 0.3333, 0.073], ["N", 0.3333, 0.6667, 0.073], ["N", 0.3333, 0.1667, 0.073], ["N", 0.5, 0.5, 0.073], ["N", 0.6667, 0.8333, 0.073], ["N", 0.5, 0.0, 0.073], ["N", 0.6667, 0.3333, 0.073], ["N", 0.8333, 0.6667, 0.073], ["N", 0.8333, 0.1667, 0.073], ["Ga", 0.0, 0.5, 0.1171], ["Ga", 0.1667, 0.8333, 0.1171], ["Ga", 0.0, 0.0, 0.1171], ["Ga", 0.1667, 0.3333, 0.1171], ["Ga", 0.3333, 0.6667, 0.1171], ["Ga", 0.3333, 0.1667, 0.1171], ["Ga", 0.5, 0.5, 0.1171], ["Ga", 0.6667, 0.8333, 0.1171], ["Ga", 0.5, 0.0, 0.1171], ["Ga", 0.6667, 0.3333, 0.1171], ["Ga", 0.8333, 0.6667, 0.1171], ["Ga", 0.8333, 0.1667, 0.1171], ["N", 0.1667, 0.6667, 0.1315], ["N", 0.3333, 1.0, 0.1315], ["N", 0.1667, 0.1667, 0.1315], ["N", 0.3333, 0.5, 0.1315], ["N", 0.5, 0.8333, 0.1315], ["N", 0.5, 0.3333, 0.1315], ["N", 0.6667, 0.6667, 0.1315], ["N", 0.8333, 1.0, 0.1315], ["N", 0.6667, 0.1667, 0.1315], ["N", 0.8333, 0.5, 0.1315], ["N", 0.0, 0.8333, 0.1315], ["N", 1.0, 0.3333, 0.1315], ["Ga", 0.1667, 0.6667, 0.1757], ["Ga", 0.3333, 1.0, 0.1757], ["Ga", 0.1667, 0.1667, 0.1757], ["Ga", 0.3333, 0.5, 0.1757], ["Ga", 0.5, 0.8333, 0.1757], ["Ga", 0.5, 0.3333, 0.1757], ["Ga", 0.6667, 0.6667, 0.1757], ["Ga", 0.8333, 1.0, 0.1757], ["Ga", 0.6667, 0.1667, 0.1757], ["Ga", 0.8333, 0.5, 0.1757], ["Ga", 0.0, 0.8333, 0.1757], ["Ga", 1.0, 0.3333, 0.1757], ["N", 0.0, 0.5, 0.1901], ["N", 0.1667, 0.8333, 0.1901], ["N", 0.0, 0.0, 0.1901], ["N", 0.1667, 0.3333, 0.1901], ["N", 0.3333, 0.6667, 0.1901], ["N", 0.3333, 0.1667, 0.1901], ["N", 0.5, 0.5, 0.1901], ["N", 0.6667, 0.8333, 0.1901], ["N", 0.5, 0.0, 0.1901], ["N", 0.6667, 0.3333, 0.1901], ["N", 0.8333, 0.6667, 0.1901], ["N", 0.8333, 0.1667, 0.1901], ["Ga", 0.0, 0.5, 0.2342], ["Ga", 0.1667, 0.8333, 0.2342], ["Ga", 0.0, 0.0, 0.2342], ["Ga", 0.1667, 0.3333, 0.2342], ["Ga", 0.3333, 0.6667, 0.2342], ["Ga", 0.3333, 0.1667, 0.2342], ["Ga", 0.5, 0.5, 0.2342], ["Ga", 0.6667, 0.8333, 0.2342], ["Ga", 0.5, 0.0, 0.2342], ["Ga", 0.6667, 0.3333, 0.2342], ["Ga", 0.8333, 0.6667, 0.2342], ["Ga", 0.8333, 0.1667, 0.2342], ["N", 0.1667, 0.6667, 0.2487], ["N", 0.3333, 1.0, 0.2487], ["N", 0.1667, 0.1667, 0.2487], ["N", 0.3333, 0.5, 0.2487], ["N", 0.5, 0.8333, 0.2487], ["N", 0.5, 0.3333, 0.2487], ["N", 0.6667, 0.6667, 0.2487], ["N", 0.8333, 1.0, 0.2487], ["N", 0.6667, 0.1667, 0.2487], ["N", 0.8333, 0.5, 0.2487], ["N", 0.0, 0.8333, 0.2487], ["N", 1.0, 0.3333, 0.2487], ["H", 0.3333, 1.0, 0.2717], ["H", 0.1667, 0.1667, 0.2717], ["H", 0.3333, 0.5, 0.2717], ["H", 0.5, 0.8333, 0.2717], ["H", 0.6667, 0.6667, 0.2717], ["H", 0.6667, 0.1667, 0.2717], ["H", 0.8333, 0.5, 0.2717], ["H", 0.0, 0.8333, 0.2717], ["H", 1.0, 0.3333, 0.2717], ["O", 0.9478, 0.6535, 0.8768], ["O", 0.9575, 0.9624, 0.6718], ["Be", 0.496, 0.4845, 0.8979], ["O", 0.4889, 0.5454, 0.7698], ["O", 0.6059, 0.4394, 0.7184], ["Be", 0.8089, 0.5233, 0.8031], ["Be", 0.3623, 0.0828, 0.8734], ["Be", 0.6258, 0.6764, 0.7638], ["O", 0.389, 0.7161, 0.8446], ["Be", 0.5013, 0.8228, 0.7492], ["Be", 0.6468, 0.5285, 0.6868], ["Be", 0.251, 0.802, 0.6977], ["O", 0.4881, 0.3502, 0.9145], ["O", 0.2734, 0.4533, 0.8651], ["O", 0.1349, 0.3195, 0.96], ["O", 0.7768, 0.2414, 0.766], ["O", 0.0317, 0.8342, 0.8208], ["Be", 0.5867, 0.3612, 0.8777], ["Be", 0.1892, 0.884, 0.9239], ["O", 0.6035, 0.5316, 0.9609], ["Be", 0.7959, 0.1413, 0.9275], ["Be", 0.6075, 0.5384, 0.8341], ["Be", 0.125, 0.5467, 0.6947], ["Be", 0.7013, 0.6994, 0.8811], ["O", 0.6274, 0.8067, 0.8776], ["O", 0.6385, 0.1269, 0.9138], ["O", 0.841, 0.8799, 0.8044], ["O", 0.9212, 0.4771, 0.8084], ["Be", 0.6814, 0.6809, 0.9438], ["Be", 0.7735, 0.9452, 0.7405], ["O", 0.1623, 0.7143, 0.7941], ["Be", 0.6651, 0.2783, 0.7801], ["O", 0.129, 0.1618, 0.9146], ["Be", 0.7654, 0.7592, 0.8266], ["O", 0.2869, 0.635, 0.6771], ["Be", 0.5822, 0.1417, 0.9449], ["Be", 0.6688, 0.1179, 0.7406], ["Be", 0.7352, 0.5207, 0.7414], ["O", 0.3109, 0.0557, 0.9127], ["O", 0.0958, 0.4136, 0.7136], ["O", 0.603, 0.6791, 0.8275], ["Be", 0.4104, 0.4393, 0.7443], ["O", 0.7832, 0.0928, 0.9613], ["O", 0.8591, 0.8875, 0.721], ["Be", 0.5064, 0.983, 0.8978], ["O", 0.3557, 0.9502, 0.7119], ["O", 0.6804, 0.8417, 0.6731], ["O", 0.7284, 0.0382, 0.7168], ["O", 0.1551, 0.6795, 0.7198], ["O", 0.2092, 0.0709, 0.8645], ["Be", 0.1652, 0.3023, 0.8563], ["O", 0.1602, 0.4912, 0.9129], ["O", 0.5345, 0.9964, 0.7572], ["O", 0.4811, 0.9993, 0.9601], ["Be", 0.1141, 0.7169, 0.881], ["O", 0.6885, 0.8122, 0.959], ["O", 0.3841, 0.1308, 0.6744], ["O", 0.9749, 0.4345, 0.8655], ["Be", 0.9177, 0.7249, 0.8453], ["Be", 0.8636, 0.4935, 0.6885], ["O", 0.4797, 0.2311, 0.8604], ["O", 0.1401, 0.8791, 0.9593], ["Be", 0.9061, 0.7655, 0.8948], ["Be", 0.4702, 0.0677, 0.6913], ["Be", 0.0845, 0.5538, 0.7971], ["O", 0.0204, 0.2315, 0.8723], ["O", 0.399, 0.9207, 0.8105], ["Be", 0.8779, 0.7825, 0.741], ["O", 0.8408, 0.7939, 0.8629], ["O", 0.1663, 0.2412, 0.826], ["O", 0.8377, 0.1875, 0.6737], ["Be", 0.2911, 0.512, 0.8971], ["O", 0.301, 0.0135, 0.7643], ["O", 0.1845, 0.8511, 0.6731], ["Be", 0.1927, 0.6585, 0.7536], ["O", 0.7295, 0.363, 0.8819], ["Be", 0.0849, 0.3942, 0.7478], ["Be", 0.0118, 0.6723, 0.7286], ["O", 0.4845, 0.8534, 0.915], ["Be", 0.1793, 0.2225, 0.9457], ["Be", 0.1205, 0.3008, 0.7008], ["Be", 0.0196, 0.0134, 0.7045], ["O", 0.3146, 0.7087, 0.9585], ["O", 0.4875, 0.7859, 0.7144], ["O", 0.1768, 0.7433, 0.9134], ["O", 0.4441, 0.5843, 0.9092], ["O", 0.8623, 0.0597, 0.7662], ["O", 0.3086, 0.2125, 0.9587], ["Be", 0.2689, 0.1487, 0.7765], ["Be", 0.0336, 0.9144, 0.9447], ["O", 0.1485, 0.4793, 0.8179], ["Be", 0.7371, 0.9707, 0.8834], ["O", 0.7481, 0.6604, 0.7529], ["Be", 0.8777, 0.1242, 0.7004], ["Be", 0.1734, 0.6273, 0.9355], ["O", 0.5541, 0.0034, 0.6728], ["O", 0.5061, 0.4883, 0.6701], ["Be", 0.7042, 0.2097, 0.8827], ["Be", 0.5384, 0.7435, 0.8461], ["O", 0.7844, 0.6116, 0.8251], ["Be", 0.0239, 0.1355, 0.7601], ["Be", 0.3577, 0.8493, 0.8479], ["Be", 0.4755, 0.2477, 0.8251], ["O", 0.092, 0.0417, 0.773], ["O", 0.9282, 0.2455, 0.818], ["O", 0.6447, 0.828, 0.7613], ["Be", 0.3656, 0.1991, 0.9271], ["O", 0.6158, 0.2887, 0.9582], ["Be", 0.3969, 0.9851, 0.7449], ["Be", 0.8134, 0.8294, 0.685], ["Be", 0.7477, 0.9305, 0.7889], ["O", 0.428, 0.9782, 0.8703], ["O", 0.217, 0.3261, 0.6733], ["O", 0.7505, 0.1065, 0.8672], ["O", 0.7092, 0.3944, 0.6736], ["O", 0.5996, 0.5218, 0.8717], ["Be", 0.3764, 0.0464, 0.7972], ["O", 0.7436, 0.4389, 0.773], ["O", 0.0531, 0.5034, 0.7626], ["Be", 0.8836, 0.4151, 0.7713], ["Be", 0.8188, 0.1484, 0.7902], ["Be", 0.2742, 0.5585, 0.8409], ["Be", 0.0618, 0.3908, 0.9412], ["Be", 0.1404, 0.9574, 0.7475], ["O", 0.0447, 0.8918, 0.9104], ["Be", 0.5108, 0.7434, 0.9024], ["Be", 0.558, 0.0229, 0.797], ["O", 0.7611, 0.6989, 0.9146], ["Be", 0.2491, 0.9997, 0.6925], ["Be", 0.9813, 0.4061, 0.8309], ["O", 0.3163, 0.1338, 0.8113], ["Be", 0.8143, 0.9666, 0.9479], ["O", 0.6882, 0.0168, 0.8053], ["O", 0.6149, 0.185, 0.7118], ["O", 0.9603, 0.9805, 0.9608], ["Be", 0.6913, 0.1249, 0.6892], ["Be", 0.9889, 0.1598, 0.9049], ["O", 0.1921, 0.7695, 0.8516], ["Be", 0.3657, 0.4242, 0.6862], ["O", 0.9386, 0.2767, 0.9197], ["Be", 0.1558, 0.0488, 0.8968], ["Be", 0.8904, 0.1805, 0.85], ["Be", 0.6214, 0.3247, 0.7032], ["O", 0.9987, 0.5213, 0.6729], ["Be", 0.4543, 0.4119, 0.7869], ["Be", 0.5792, 0.3967, 0.9438], ["O", 0.8718, 0.5415, 0.7213], ["Be", 0.3874, 0.6373, 0.7044], ["O", 0.3595, 0.2974, 0.7631], ["O", 0.0421, 0.5099, 0.9577], ["Be", 0.5946, 0.8894, 0.6922], ["O", 0.0216, 0.7952, 0.746], ["Be", 0.3216, 0.7841, 0.7924], ["Be", 0.1002, 0.3097, 0.8048], ["Be", 0.4249, 0.8503, 0.9456], ["O", 0.3494, 0.7299, 0.7634], ["O", 0.1567, 0.0215, 0.7148], ["O", 0.8308, 0.0195, 0.9124], ["O", 0.5497, 0.173, 0.7998], ["Be", 0.215, 0.1365, 0.8344], ["O", 0.7876, 0.6705, 0.6754], ["O", 0.3716, 0.4959, 0.716], ["Be", 0.0248, 0.3741, 0.891], ["O", 0.5215, 0.4013, 0.8157], ["Be", 0.9933, 0.9206, 0.799], ["Be", 0.8747, 0.4874, 0.8748], ["O", 0.0167, 0.1547, 0.7144], ["O", 0.0953, 0.2935, 0.7694], ["Be", 0.1349, 0.7848, 0.8215]]}, "definitions": "The barrier for holes is the channel's valence edge less the insulator's, and that for electrons is the insulator's conduction edge less the channel's. By our own rule, the glass's valence edge passes over one filled level for every 20 anions, which in oxides usually puts it 0.2 to 0.7 eV under the highest, and with nitrogen can put it further. Its conduction edge passes over up to as many empty levels that are spread over fewer than ten atoms.", "run_times": ["r²SCAN and HSE06 on the channel's crystal (4 atoms): 11 s on 16 vCPUs (Intel Xeon).", "melt, quench and vibrations of the glass with PET-MAD, 6 runs (152 atoms): 3,662 to 5,825 s each on 4 vCPUs (AMD EPYC).", "r²SCAN relaxation of the glass in the DFT code, 6 runs (152 atoms): 61 to 230 s each on 16 vCPUs (AMD EPYC, Intel Xeon).", "levels of the glass in the DFT code, once with HSE06 and twice with dielectric-dependent PBE0, 6 runs (152 atoms): 126 to 235 s each on 16 vCPUs (AMD EPYC, Intel Xeon).", "melt and quench of the insulator on the channel with PET-MAD, 10 runs (337 atoms): 764 to 3,295 s each on 16 vCPUs (AMD EPYC, Intel Xeon).", "r²SCAN relaxation of the stack in the DFT code, 10 runs (427 atoms): 246 to 513 s each on 16 vCPUs (AMD EPYC, Intel Xeon)."]}